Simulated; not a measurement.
{"formula": "TlErGeBr6", "space_group": "P312", "property": "band gap", "method": {"name": "HSE06, without phonons or spin–orbit coupling, but for the values that name the coupling", "program": "our DFT code", "known_error": "In our tests on ten halides of Tl or Pb, HSE06 without spin–orbit coupling missed the measured gap by 0.3 eV on average, either way."}, "notes": ["HSE06's band edges were sought on its k-mesh, at points where the ground state's bands lie at or near their edges, and where its own levels pointed to a narrower gap. So a place that symmetry doesn't fix is usually taken from those bands, and is only rough.", "Real 4f levels can lie within the gap, and absorb light below it.", "In our tests on five halides of Tl or Pb, HSE06's gap with the coupling was 0.4 to 1.0 eV narrower than the measured one.", "Coordinates of k are in the reciprocal axes of the conventional cell.", "The remaining notes are on the crystal's structure and ground state.", "Er is calculated as trivalent, with its 4f electrons held in the core, so their moment and levels are left out. Its PAW file is pslibrary's, regenerated with an added f projector that was set by agreement with VASP.", "The ground state's values with spin–orbit coupling are our DFT code's without it, plus the changes that VASP finds in r²SCAN, since our DFT code can't add it with our PAW files that hold 4f electrons in the core."], "caution": "The crystal's structure or ground state is in some doubt; see the notes after the results.", "values": {"band_gap_eV": 3.95, "gap_type": "indirect", "valence_top_at": "Γ", "conduction_bottom_at": "near k = (0.53, −0.26, 0.14)", "least_direct_gap_eV": 4.19, "least_direct_gap_at": "Γ", "band_gap_with_spin_orbit_eV": 3.78, "least_direct_gap_with_spin_orbit_eV": 3.96}, "structure": {"cell": {"a": 7.195, "c": 6.894}, "sites": [["Tl", "1a", 0, 0, 0], ["Er", "1d", "1/3", "2/3", 0.5], ["Ge", "1f", "2/3", "1/3", 0.5], ["Br", "6l", 0.0031, 0.3741, 0.2674]], "relaxed_in": "r²SCAN+rVV10", "starting_structure": "a calculated one from the Alexandria database"}, "ground_state": {"method": "r²SCAN+rVV10", "program": "our DFT code", "energy_above_hull_meV_per_atom": 28, "band_gap_eV": 3.46, "band_gap_with_spin_orbit_eV": 3.28, "magnetic_order_without_4f_moments": "none"}, "notes_on_the_results": {"notes": ["The gap with spin–orbit coupling is HSE06's, less the 0.17 eV that the coupling takes from the gap in VASP's r²SCAN on this structure. That is only an estimate, and may be too wide, since VASP's band edges weren't searched for. The least direct gap with it is estimated in the same way. The coupling can't be added in our DFT code, since our PAW files with 4f electrons in the core are only scalar-relativistic.", "The remaining notes are on the crystal's structure and ground state.", "The ground state's band edges weren't searched for again with spin–orbit coupling, so its gap with that may be too wide."]}, "run_times": {"this_property": ["Our DFT code, HSE06 single point with band energies (9 atoms, 3×3×3 k-mesh, bands at 6 k-points): 3.2 min on 16 vCPUs (Intel Xeon)."]}}